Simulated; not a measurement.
{"formula": "Co2V2O5(SeO3)2", "space_group": "P2_1/m", "property": "magnetic ground state among collinear orders", "method": {"name": "r²SCAN+U (U = 2.3 eV on Co and 1 eV on V)", "program": "dft", "known_error": "On oxides and halides with a U in our tests, it told rightly whether a magnet has a net moment or is an antiferromagnet in 158 of 184, missed measured ordered moments by 0.3 μB on average, and gave an order to 10 of 11 that really have none. Its competing phases and elements may have used one too. Put on one zero, their energies agreed within 0.13 meV per atom in nine of ten, but about one magnetic run in fifty ended in another state."}, "notes": ["The moments are spins alone, and a site's is that within a sphere whose radius is about 0.4 of its atom's shortest bond.", "A label such as O1 counts that element's sites, in the structure's order.", "In our tests on oxides, the gap in r²SCAN with a U missed measured ones by 0.5 eV on average, and was about as often too wide as too narrow."], "caution": "Some of these results are doubtful; see the notes after them.", "structure": {"cell": {"a": 4.795, "b": 8.866, "c": 10.635, "beta": 101.12}, "sites": [["Co", "4f", 0.042, 0.07, 0.3663], ["V", "4f", 0.4642, 0.5617, 0.1495], ["Se", "2e", 0.6112, 0.25, 0.5499], ["Se", "2e", 0.8607, 0.25, 0.1016], ["O", "2e", 0.3121, 0.25, 0.4328], ["O", "2e", 0.682, 0.25, 0.8511], ["O", "2e", 0.8296, 0.25, 0.2553], ["O", "4f", 0.2121, 0.5973, 0.496], ["O", "4f", 0.2335, 0.041, 0.2082], ["O", "4f", 0.2495, 0.0764, 0.7395], ["O", "4f", 0.3741, 0.6002, 0.9525]], "relaxed_in": "r²SCAN+U (U = 2.3 eV on Co and 1 eV on V)", "starting_structure": "a measured one from the Crystallography Open Database"}, "values": {"magnetic_order": "antiferromagnetic", "kind_of_order_is_decided_in_this_method": true, "net_moment_μB_per_formula_unit": 0.0, "site_moments_μB": {"Co": [2.62, -2.62], "O1": [0.04, -0.04], "O3": [0.05, -0.05], "O4": [0.05, -0.05]}, "list_of_orders": [{"order": "the ground state's order (spins opposed in none of the Co–Co pairs at 3.19 Å, all at 4.80 Å and none at 7.82 Å)", "energy_meV_per_magnetic_atom": -3.5}, {"order": "spins opposed in none of the Co–Co pairs at 3.19 Å, all at 4.80 Å and all at 7.82 Å", "energy_meV_per_magnetic_atom": -3.5}, {"order": "spins opposed in half of the Co–Co pairs at 3.19 Å, none at 4.80 Å and all at 7.82 Å", "energy_meV_per_magnetic_atom": -2.6}, {"order": "spins opposed in half of the Co–Co pairs at 3.19 Å, none at 4.80 Å and none at 7.82 Å", "energy_meV_per_magnetic_atom": -2.5}, {"order": "spins opposed in all of the Co–Co pairs at 3.19 Å, all at 4.80 Å and all at 7.82 Å", "energy_meV_per_magnetic_atom": -1.9}, {"order": "parallel spins", "energy_meV_per_magnetic_atom": 0}]}, "ground_state": {"method": "r²SCAN+U", "program": "dft", "energy_above_hull_meV_per_atom": 0}, "notes_on_the_results": {"notes": ["By their coarse meshes of k-points, the list's energies can be several meV off.", "Spins are parallel out to 3.19 Å, and opposed in all of the Co–Co pairs at 4.80 Å and in all at 4.91 Å. The spins form alternating (100) layers, 4.7 Å apart.", "This is the lowest state found from 18 collinear starts. The list's distances and energies, per Co, are from rougher runs with fewer k-points, on the structure relaxed from parallel spins. With the full k-points, and relaxed only where that promised a gain, this state lies 3.5 meV per Co below parallel spins. Relaxing this order promised next to no gain, so its structure is the one to which the parallel start relaxed. The list leaves out further states, from −1.9 up.", "The electrons with a U may settle in several states, and this is the lowest that a search found in this cell."]}}